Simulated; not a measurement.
{"formula": "AgCu2PSe4", "space_group": "I-42m", "property": "surface energy and band edges", "of": {"face": "(1 1 0)", "terminations": ["AgPSe2, with Se at 1.81 Å beneath it as cut", "Se, with 2 Cu at 0.23 Å beneath it as cut"]}, "method": {"name": "r²SCAN on a slab, with HSE06 for the band edges that are marked so", "program": "dft", "known_error": "In our tests on ten faces, ionisation energies were on average 0.4 eV off in HSE06 and 0.8 in r²SCAN, and up to 1.1 and 1.7 too low (MgO), and seven faces' affinities 0.3 and 0.4 eV off on average, and up to 0.9 and 1.2; the surface energy is untested."}, "notes": ["The band edges given are the crystal's own.", "Broken P–Se bonds may be left dangling, and a face that rebonds can have a far lower energy and other band edges.", "The surface stress is rough: in our test on one face of a metal, it went from 0.8 to 1.9 N/m with the mesh and the thickness.", "The cut breaks 4.7 Cu–Se (2.40 Å), 2.4 Ag–Se (2.65 Å) and 2.4 P–Se (2.26 Å) bonds per nm², for the two new faces together.", "The slab's two sides differ, so its energy and stress are their means, and any pair of numbers is in the order of the terminations.", "The slab is bare and stoichiometric. A learned potential (PET-OMat) chose its cut and starting positions, from which r²SCAN relaxed it, with its middle held. A reconstruction may have been missed.", "The remaining notes are on the crystal's structure and ground state.", "r²SCAN puts Cu's and Ag's filled d levels too high, so such a compound's gap is typically 0.6 to 1.1 eV too narrow, and can close."], "caution": "Some of these results are doubtful; see the notes after them.", "structure": {"cell": {"a": 5.788, "c": 10.389}, "sites": [["Ag", "2a", 0, 0, 0], ["Cu", "4d", 0, 0.5, 0.25], ["P", "2b", 0, 0, 0.5], ["Se", "8i", 0.2214, 0.2214, 0.3693]], "relaxed_in": "r²SCAN", "starting_structure": "a calculated one from the Alexandria database", "slab": {"atoms": 40, "thickness_A": 20.5, "surface_cell": {"a": 6.61, "b": 6.61, "gamma": 103.5}}}, "values": {"mean_surface_energy_J_per_m2": 0.38, "ionisation_energy_eV": [5.67, 5.68], "electron_affinity_eV": [5.14, 5.15], "ionisation_energy_hse06_eV": [6.13, 6.1], "electron_affinity_hse06_eV": [4.87, 4.85], "work_function_eV": [5.57, 5.59], "mean_tensile_surface_stress_averaged_over_directions_N_per_m": 0.9, "outer_atoms_move_out_from_slab_middle_A": [{"Ag": -0.51, "Se": 0.08, "P": 0.06}, {"Se": 0.38}]}, "ground_state": {"method": "r²SCAN", "program": "dft", "energy_above_hull_meV_per_atom": 0, "magnetic_order": "none"}, "notes_on_the_results": {"notes": ["The slab has no gap, because its faces have states of their own or charge passes between them. Moments or a larger reconstruction could open a gap and lower the energy.", "HSE06 was run on a mesh that is coarse for a slab with no gap, so its band edges are less sure."]}, "run_times": {"this_property": ["The learned potential PET-OMat, first guess at the structure, which DFT may not use (8 atoms): 10 s on 4 vCPUs (AMD EPYC).", "The learned potential PET-OMat, screening and relaxations of candidate slabs, 3 runs (at most 128 atoms): from 42 s (1 face) to 4.2 min (13 faces) on 16 vCPUs (Intel Xeon), summing to 5.9 min.", "r²SCAN relaxation in a fixed cell, 7 runs (cell with vacuum): from 25 s (24 atoms, 16 k-points, 5 steps) to 2.1 min (64 atoms, 8 k-points, 6 steps) on 16 vCPUs (AMD EPYC), summing to 7.3 min.", "r²SCAN single point, 7 runs: from 19 s (8 atoms, 175 k-points) to 1.7 min (8 atoms, 1,296 k-points) on 4 vCPUs (AMD EPYC), summing to 5.5 min.", "r²SCAN single point, 12 runs: from 22 s (32 atoms, 25 k-points, cell with vacuum) to 7.4 min (80 atoms, 45 k-points, cell with vacuum) on 16 vCPUs (AMD EPYC), summing to 21 min.", "r²SCAN single point with band energies, 2 runs (cell with vacuum): 46 s (32 atoms, 25 k-points, bands at 28 k-points) and 2.9 min (64 atoms, 15 k-points, bands at 18 k-points) on 16 vCPUs (AMD EPYC).", "r²SCAN single point with band energies (8 atoms, 5×5×5 k-mesh, bands at 1 k-point): 9 s on 4 vCPUs (AMD EPYC).", "HSE06 single point with band energies (8 atoms, 5×5×5 k-mesh, bands at 4 k-points): 52 s on 16 vCPUs (AMD EPYC).", "HSE06 single point, 2 runs (24 atoms, cell with vacuum): 4.6 min (9 k-points) and 19 min (16 k-points) on 16 vCPUs (AMD EPYC).", "HSE06 single point (48 atoms, 6 k-points, cell with vacuum): 41 min on 32 vCPUs (AMD EPYC).", "Together these used 39 vCPU-hours.", "These runs were for 4 cuts of its faces together."]}}